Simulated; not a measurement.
{"formula": "Gd3InO6", "space_group": "Cmc2_1", "property": "band gap", "method": {"name": "HSE06, without phonons or spin–orbit coupling", "program": "dft"}, "notes": ["HSE06 with spin–orbit coupling isn't set up here for magnets.", "Spin–orbit coupling, which is left out, may change this gap.", "Coordinates of k are in the reciprocal axes of the conventional cell.", "The remaining notes are on the crystal's structure and ground state.", "r²SCAN can choose the wrong magnetic order, or give one to a crystal that really has none."], "caution": "The crystal's structure or ground state is in some doubt; see the notes after the results.", "values": {"band_gap_eV": 4.01, "gap_type": "indirect", "valence_top_at": "zone-boundary point k = (0, 1, 0)", "conduction_bottom_at": "Γ", "least_direct_gap_eV": 4.13, "least_direct_gap_at": "Γ", "band_gap_with_spin_orbit_eV": null}, "structure": {"cell": {"a": 9.037, "b": 11.318, "c": 5.633}, "sites": [["Gd", "4a", 0, 0.1014, 0], ["Gd", "8b", 0.1957, 0.3939, 0.0521], ["In", "4a", 0, 0.3166, 0.5689], ["O", "4a", 0, 0.2807, 0.2169], ["O", "4a", 0, 0.4734, 0.7641], ["O", "8b", 0.1604, 0.0176, 0.2757], ["O", "8b", 0.1635, 0.2347, 0.7705]], "relaxed_in": "r²SCAN", "starting_structure": "a calculated one from the Alexandria database"}, "ground_state": {"method": "r²SCAN", "program": "dft", "energy_above_hull_meV_per_atom": 45, "band_gap_eV": 2.89, "magnetic_order": "antiferromagnetic", "kind_of_order_is_decided_in_this_method": false}, "notes_on_the_results": {"notes": ["The remaining notes are on the crystal's structure and ground state.", "Another structure of this formula, one from the Materials Project in space group R-3, lies 37 meV per atom below the crystal.", "The magnetic order is undecided, since the lowest states are too close to rank with confidence.", "The gap depends on the order: in r²SCAN and on the same k-points, another state, with a net moment of 7.0 μB per formula unit, has a gap that is 0.07 eV wider."], "on_the_method": {"known_error": "In our tests on crystals other than halides to which it gave 4 to 6 eV, HSE06 missed 14 measured band gaps by 0.4 eV on average, nearly always too narrow, and 28 edges of absorption by as much, either way."}}, "run_times": {"this_property": ["HSE06 single point with band energies (20 atoms, 36 k-points, bands at 4 k-points, spin-polarised): 2.0 min on 16 vCPUs (AMD EPYC)."]}}